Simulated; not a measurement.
{"formula": "La4NS3Cl3", "space_group": "P6_3mc", "property": "electric field gradients and quadrupole couplings", "method": {"name": "r²SCAN", "program": "dft", "known_error": "In our tests on 74 crystals, 83 quadrupole couplings of various elements lay typically 10% from the measured ones, and within 25% four times in five, though small ones can be far off."}, "notes": ["The gradients are for atoms at rest. Vzz is the tensor's principal value of largest size. A coupling is the size of eQVzz/h, for the isotope's tabulated quadrupole moment Q (Stone, IAEA, INDC(NDS)-0833, 2021). A site's number counts its element's sites in the structure's order.", "The remaining notes are on the crystal's structure and ground state.", "The gap in r²SCAN is typically 20 to 30% too narrow, by our tests."], "values": {"sites": {"La1": {"Vzz_1e21_V_per_m2": -25.0, "asymmetry": 0.0, "isotope": "139La", "quadrupole_coupling_size_MHz": 124, "highest_NQR_line_MHz": 26.7}, "La2": {"Vzz_1e21_V_per_m2": -12.0, "asymmetry": 0.14, "isotope": "139La", "quadrupole_coupling_size_MHz": 59.8, "highest_NQR_line_MHz": 12.8}, "N": {"Vzz_1e21_V_per_m2": 1.26, "asymmetry": 0.0, "isotope": "14N", "quadrupole_coupling_size_MHz": 0.622, "highest_NQR_line_MHz": 0.467}, "S": {"Vzz_1e21_V_per_m2": 1.23, "asymmetry": 0.74, "isotope": "33S", "quadrupole_coupling_size_MHz": 2.07, "highest_NQR_line_MHz": 1.13}, "Cl": {"Vzz_1e21_V_per_m2": -1.55, "asymmetry": 0.16, "Vzz_axis": "at 83° to its shortest bond (to La)", "isotope": "35Cl", "quadrupole_coupling_size_MHz": 3.05, "highest_NQR_line_MHz": 1.53}}}, "structure": {"cell": {"a": 9.456, "c": 7.032}, "sites": [["La", "2b", "1/3", "2/3", 0], ["La", "6c", 0.2011, 0.7989, 0.4583], ["N", "2b", "1/3", "2/3", 0.3443], ["S", "6c", 0.4685, 0.5315, 0.7392], ["Cl", "6c", 0.1312, 0.8688, 0.0673]], "relaxed_in": "r²SCAN", "starting_structure": "a calculated one from the Materials Project"}, "ground_state": {"method": "r²SCAN", "program": "dft", "energy_above_hull_meV_per_atom": 0, "magnetic_order": "none"}, "notes_on_the_results": {"notes": ["By Löwdin's projections, Cl's p orbital along the axis of Vzz holds 1.86 electrons, and the two across it 1.80 each on average. These counts move charge from anions to cations, so they compare only between sites with like neighbours, and to about 0.03 electron. In our tests an imbalance of under 0.2 electron followed the gradient poorly."]}, "run_times": {"this_property": ["r²SCAN single point with electric field gradients (22 atoms, 96 k-points): 34 s on 4 vCPUs (AMD EPYC).", "r²SCAN single point (22 atoms, 96 k-points): 48 s on 4 vCPUs (AMD EPYC).", "Together these used 5.5 vCPU-minutes."]}}